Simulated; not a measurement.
{"formula": "TaWIr2", "space_group": "P4/mmm", "property": "electric field gradients and quadrupole couplings", "method": {"name": "r²SCAN", "program": "dft", "known_error": "These runs use's own PAW data, which differ from the ground state's."}, "notes": ["The gradients are for atoms at rest. Vzz is the tensor's principal value of largest size. A coupling is the size of eQVzz/h, for the isotope's tabulated quadrupole moment Q (Stone, IAEA, INDC(NDS)-0833, 2021).", "Spin–orbit coupling is left out, which can move the gradients at and beside Ta, W and Ir. In our tests it moved some heavy elements' by next to nothing, and Bi's in Bi₂Se₃ by over half.", "We haven't compared a gradient at W with measurement, so the known error doesn't cover it."], "caution": "Some of these results are doubtful; see the notes after them.", "values": {"sites": {"Ta": {"Vzz_1e21_V_per_m2": 3.38, "asymmetry": 0.0, "isotope": "181Ta", "quadrupole_coupling_size_MHz": 259, "highest_NQR_line_MHz": 55.5}, "W": {"Vzz_1e21_V_per_m2": 5.42, "asymmetry": 0.0}, "Ir": {"Vzz_1e21_V_per_m2": -2.29, "asymmetry": 0.56, "Vzz_axis": "along c", "isotope": "191Ir", "quadrupole_coupling_size_MHz": 45.2, "highest_NQR_line_MHz": 23.7}}}, "structure": {"cell": {"a": 3.969, "c": 3.892}, "sites": [["Ta", "1a", 0, 0, 0], ["W", "1c", 0.5, 0.5, 0], ["Ir", "2e", 0, 0.5, 0.5]], "relaxed_in": "r²SCAN", "starting_structure": "a calculated one from the Alexandria database"}, "ground_state": {"method": "r²SCAN", "program": "dft", "energy_above_hull_meV_per_atom": 67, "magnetic_order": "none"}, "notes_on_the_results": {"notes": ["By Löwdin's projections in the DFT code, Ir's d orbitals hold 7.89 electrons, and dxy + dx²−y² − (dxz + dyz)/2 − dz² is +0.02, with z along the axis of Vzz. These counts move charge from anions to cations, so they compare only between sites with like neighbours, and to about 0.03 electron. A positive imbalance makes Vzz more positive, but uneven p orbitals, which aren't counted, often outweigh it.", "The gradient at Ir is less sure than the known error says.", "At Ta and W, a coarser mesh of k-points may change the gradient by up to a quarter, or by 0.04 × 10²¹ V/m² where it is small."]}, "run_times": {"this_property": ["r²SCAN single point with electric field gradients (4 atoms, 15,680 k-points): 80 s on 4 vCPUs (Intel Xeon).", "r²SCAN single point with electric field gradients on a coarser k-mesh as a check (4 atoms, 6,300 k-points): 78 s on 4 vCPUs (Intel Xeon).", "r²SCAN single point (4 atoms, 3,528 k-points): 14 s on 4 vCPUs (Intel Xeon).", "Together these used 11 vCPU-minutes."]}}